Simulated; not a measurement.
{"series": "on several surfaces: first GaEt₃ binds at X–H and loses Et as C₂H₆; and in this step the grafted group loses Et as C₂H₆ to another X–H", "what_changes": "the surface", "about": "These values are gathered from the members' own records, and the series may have further members that aren't given here. A pair of members is compared in the methods that have both. The methods disagree on it if two put it in opposite orders, each by more than any stated margin, and it's otherwise too close to tell if one is within that margin. Signs are counted likewise. A percentage is null where the mean size is within the margin. Agreement between methods doesn't show that they're right.", "quantities": [{"quantity": "the barrier from the lowest earlier minimum on the surface to the saddle, in eV"}, {"quantity": "the largest rise on the whole way from the reactants to the products, any desorption included, in eV"}, {"quantity": "the reaction energy, in eV", "methods_and_checks": [{"for": ["amorphous InGaZnO₄ with 6.9 OH per nm²", "hydroxylated bixbyite In₂O₃(111), with 3.4 bridging OH per nm²", "hydroxylated rutile SnO₂(110), with 4.7 terminal OH and 4.7 bridging OH per nm²", "hydroxylated wurtzite ZnO(0001), with 5.6 bridging OH per nm²", "hydroxylated α-Al₂O₃(0001), with 15.3 bridging OH per nm²", "hydroxylated β-Ga₂O₃(010), with 5.8 terminal OH and 5.8 bridging OH per nm²"], "about": "Plane-wave PAW DFT on slabs in the DFT code, with no zero-point terms. A learned potential proposed the structures, r²SCAN+rVV10 converged them, and any other method is a single point on those. This sort of step missed our check against measurements. Against 4 measured apparent activation energies, of silanes with silica's OH and of water with Al–CH₃, with zero-point terms added, r²SCAN+rVV10 was off by 0.27 eV on average (31% of their mean size), and too low in 2. On the same structures the error was 0.26 eV (30%) in HSE06-D3(BJ), 0.28 eV (33%) in rev-vdW-DF2, 0.48 eV (56%) in RPBE. Of 5 differences over 0.3 eV between those cases, r²SCAN+rVV10 had the right sign in 3, and was off by 0.45 eV (55%) on average. One reference was measured in supercritical CO₂, and one is our slope through two measured rates. No barrier of a metal precursor, or on a nitride, was checked. As a rough test of energies, one molecule's ligand exchanges in r²SCAN+rVV10 released this share of a whole cycle's measured heat, which includes the film's condensation: 72% for Al₂O₃. RPBE has no dispersion term, so can put a state that dispersion binds, as it does a large adsorbed molecule, far too high. The methods' agreement is therefore also counted without it."}, {"for": ["amorphous SiO₂ with 4.1 OH per nm²"], "about": "Plane-wave PAW DFT on slabs in the DFT code, with no zero-point terms. A learned potential proposed the structures, r²SCAN+rVV10 converged them, and any other method is a single point on those. This sort of step missed our check against measurements. Against 4 measured apparent activation energies, of silanes with silica's OH and of water with Al–CH₃, with zero-point terms added, r²SCAN+rVV10 was off by 0.27 eV on average (31% of their mean size), and too low in 2. On the same structures the error was 0.26 eV (30%) in HSE06-D3(BJ), 0.28 eV (33%) in rev-vdW-DF2, 0.48 eV (56%) in RPBE. Of 5 differences over 0.3 eV between those cases, r²SCAN+rVV10 had the right sign in 3, and was off by 0.45 eV (55%) on average. One reference was measured in supercritical CO₂, and one is our slope through two measured rates. No barrier of a metal precursor, or on a nitride, was checked. As a rough test of energies, one molecule's ligand exchanges in r²SCAN+rVV10 released this share of a whole cycle's measured heat, which includes the film's condensation: 72% for Al₂O₃. RPBE has no dispersion term, so can put a state that dispersion binds, as it does a large adsorbed molecule, far too high. The methods' agreement is therefore also counted without it. A value “on a cluster” is a hybrid's on the slab, corrected to the named method on a cluster that is cut from it, and so isn't independent of that hybrid's."}], "members": [{"member": "amorphous InGaZnO₄ with 6.9 OH per nm²", "note": "Its own record lists a doubt. It lies at whichever site of one amorphous patch its own search chose, so a difference from another member can be that of their sites.", "r²SCAN+rVV10": 0.01, "HSE06-D3(BJ)": 0.01, "rev-vdW-DF2": -0.07, "RPBE": -0.59, "ωB97M-V": 0.15}, {"member": "amorphous SiO₂ with 4.1 OH per nm²", "note": "Its first exchange was kept to paired silanols, and so may be at another site than that exchange's own record has. It lies at whichever site of one amorphous patch its own search chose, so a difference from another member can be that of their sites.", "r²SCAN+rVV10": -0.29, "CCSD(T) on a cluster": -0.3, "HSE06-D3(BJ)": -0.27, "rev-vdW-DF2": -0.34, "RPBE": -0.73, "ωB97M-V": -0.26}, {"member": "hydroxylated bixbyite In₂O₃(111), with 3.4 bridging OH per nm²", "note": "Its own record lists a doubt.", "r²SCAN+rVV10": 0.45, "HSE06-D3(BJ)": 0.6, "rev-vdW-DF2": 0.25, "RPBE": -0.42}, {"member": "hydroxylated rutile SnO₂(110), with 4.7 terminal OH and 4.7 bridging OH per nm²", "note": "Its own record lists a doubt.", "r²SCAN+rVV10": 0.21, "HSE06-D3(BJ)": 0.31, "rev-vdW-DF2": 0.12, "RPBE": -0.49}, {"member": "hydroxylated wurtzite ZnO(0001), with 5.6 bridging OH per nm²", "note": "Its own record lists a doubt. Its step draws two distant sites together, and its energies may be far lower at a closer pair.", "r²SCAN+rVV10": 0.57, "HSE06-D3(BJ)": 0.66, "rev-vdW-DF2": 0.45, "RPBE": -0.34, "ωB97M-V": 0.66}, {"member": "hydroxylated α-Al₂O₃(0001), with 15.3 bridging OH per nm²", "r²SCAN+rVV10": -0.83, "HSE06-D3(BJ)": -0.78, "rev-vdW-DF2": -0.77, "RPBE": -1.33, "ωB97M-V": -0.77}, {"member": "hydroxylated β-Ga₂O₃(010), with 5.8 terminal OH and 5.8 bridging OH per nm²", "r²SCAN+rVV10": -0.36, "HSE06-D3(BJ)": -0.33, "rev-vdW-DF2": -0.39, "RPBE": -1.25, "ωB97M-V": -0.28}], "agreement": {"margin": 0.03, "all methods but RPBE and CCSD(T) on a cluster": {"on_each_member's_sign": {"agree": 6, "disagree": 1}, "on_each_pair's_order": {"agree": 20, "disagree": 0, "too_close_to_tell": 1}}, "all methods": {"on_each_member's_sign": {"agree": 3, "disagree": 4}, "on_each_pair's_order": {"agree": 20, "disagree": 0, "too_close_to_tell": 1}}, "HSE06-D3(BJ) against r²SCAN+rVV10": {"on_each_member's_sign": {"agree": 6, "disagree": 0, "too_close_to_tell": 1}, "on_each_pair's_order": {"agree": 21, "disagree": 0}, "mean_difference": 0.0629, "mean_absolute_difference_as_percent_of_the_mean_size": 16.2, "mean_absolute_difference_in_changes_between_members_as_percent_of_their_mean_size": 10.6}, "rev-vdW-DF2 against r²SCAN+rVV10": {"on_each_member's_sign": {"agree": 6, "disagree": 0, "too_close_to_tell": 1}, "on_each_pair's_order": {"agree": 21, "disagree": 0}, "mean_difference": -0.0729, "mean_absolute_difference_as_percent_of_the_mean_size": 23.2, "mean_absolute_difference_in_changes_between_members_as_percent_of_their_mean_size": 15.8}, "ωB97M-V against r²SCAN+rVV10": {"on_each_member's_sign": {"agree": 4, "disagree": 0, "too_close_to_tell": 1}, "on_each_pair's_order": {"agree": 9, "disagree": 0, "too_close_to_tell": 1}, "mean_difference": 0.08, "mean_absolute_difference_as_percent_of_the_mean_size": 19.4, "mean_absolute_difference_in_changes_between_members_as_percent_of_their_mean_size": 7.9}, "RPBE against r²SCAN+rVV10": {"on_each_member's_sign": {"agree": 3, "disagree": 3, "too_close_to_tell": 1}, "on_each_pair's_order": {"agree": 21, "disagree": 0}, "mean_difference": -0.701, "mean_absolute_difference_as_percent_of_the_mean_size": 180.5, "mean_absolute_difference_in_changes_between_members_as_percent_of_their_mean_size": 38.9}}}]}